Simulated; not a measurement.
{"formula": "In2GaF5", "space_group": "C2/c", "property": "point defect", "of": {"defect": "F vacancy", "site": ["F", "8f", 0.062, 0.3107, 0.1622]}, "method": {"name": "r²SCAN+rVV10 supercell at one k-point, searched from several starting structures in PBEsol, corrected for its size, and set against HSE06's band edges", "program": "VASP 6.6.1, with our DFT code for the band edges and the permittivity, and pydefect 0.10.1 for the correction", "known_error": "Seven anion vacancies' levels were 0.6 eV from measured ones on average; formation energies were 0.5 eV off for Schottky and Frenkel pairs, nearly all in halides, and a like calculation of neutral oxygen vacancies was 0.8 eV off."}, "notes": ["The remaining notes are on the crystal's structure and ground state.", "The gap of a halide in r²SCAN+rVV10 is typically 25 to 35% too narrow, by our tests."], "caution": "Some of these results are doubtful; see the notes after them.", "structure": {"cell": {"a": 17.785, "b": 4.967, "c": 7.229, "beta": 123.61}, "sites": [["In", "8f", 0.1591, 0.5361, 0.5122], ["Ga", "4a", 0, 0, 0], ["F", "4e", 0, 0.8447, 0.25], ["F", "8f", 0.062, 0.3107, 0.1622], ["F", "8f", 0.111, 0.1574, 0.6039]], "relaxed_in": "r²SCAN+rVV10", "starting_structure": "a calculated one from the Alexandria database"}, "values": {"host_band_gap_eV": 2.91, "stable_charges": [1, -1], "transition_levels": [{"charges": "+1/-1", "above_valence_band_eV": 1.84, "below_conduction_band_eV": 1.07}], "formation_energy_with_fermi_level_at_valence_band_top_eV": {"+1": -0.53, "0": 1.56, "-1": 3.14}, "formation_energy_with_fermi_level_in_mid_gap_eV": 0.92, "growth_for_these_energies": {"favours_the_defect": "most", "chemical_potentials_from_elements_at_0_K_eV": {"F": -3.79}, "in_equilibrium_with": ["the phases into which the crystal would decompose, in its place", "elemental In", "solid GaF₃ from the Materials Project", "solid InGaF₆ from Alexandria"]}, "capture_of_a_carrier": {"charge_before": -1, "captures": "hole", "zero_phonon_line_eV": 1.58, "relaxation_energy_eV": 1.12, "mean_phonon_energy_meV": 27, "huang_rhys_factor": 40.8, "classical_barrier_to_nonradiative_capture_eV": 0.05, "emission_peak_if_radiative_eV": null, "emission_width_at_300_K_eV": null}}, "ground_state": {"method": "r²SCAN+rVV10", "program": "our DFT code", "energy_above_hull_meV_per_atom": 35, "magnetic_order": "none"}, "notes_on_the_results": {"notes": ["Charges from +1 to −1 were calculated, in a supercell of 80 atoms whose images lie 10.8 Å apart. There, at one mean-value k-point, away from Γ, VASP relaxed seven defect structures with PBEsol, and then, with r²SCAN+rVV10, the best at each charge that the defect held. A relaxation stops, often at its first step in the second functional, once it is predicted to gain under 4 meV more in the first or 8 meV in the second, and that gain is counted. One that runs out of steps may have up to 50 meV left. The size correction (after Kumagai and Oba) uses a static permittivity of 12 to 40 by axis. Of three sites it is on the one that is lowest at a charge of +1, by 0.03 and 0.46 eV in PBEsol. Its other charges were started only there, and on another site its levels may differ.", "Aligned by the mean electrostatic potential, HSE06's valence-band top lies 0.22 eV below r²SCAN+rVV10's, and its conduction-band bottom 0.29 eV above r²SCAN+rVV10's, whose gap is 2.39 eV with the supercell's settings. Unless it is said below, a deep level stays put while those edges move, so its depth changes by that edge's shift.", "The level (+1/−1) takes more than one electron at once (negative U), and there the charge 0 lies 0.25 eV higher.", "At a charge of +1, its nearest Ga (at first 1.88 Å away) moves about 0.4 Å outwards. At a charge of −1, its nearest Ga (at first 1.88 Å away) moves about 0.45 Å inwards.", "These energies put the crystal 35 meV per atom above its competing phases of other formulas, so it is taken as level with them, which narrows the chemical potentials' range or fixes them.", "At a charge of −1 the defect can capture a hole from the valence-band top, which frees 1.58 eV. The atoms then move, by 8.1 amu^½ Å in mass-weighted distance, and give 1.12 eV to phonons, so the emission peaks at 0.46 eV. Of that relaxation, 0.34 eV is the correction for the cell's size, mostly for the ions' polarisation beyond it. The motion and its forces are only those within the cell. By the forces that set off that motion, the phonons' mean energy is 27 meV, and so the Huang–Rhys factor is 41. That makes the band 0.41 eV wide at half its height in the cold, and 0.59 eV at 300 K. The two states' parabolas cross 0.05 eV up, which is the classical barrier to capture without light. Any error in HSE06's gap passes into these energies. This capture is at the level (0/−1), 1.58 eV above the valence-band top and 1.33 eV below the conduction-band bottom. That isn't among the levels above, since the state at a charge of 0 misses being stable by 0.25 eV where it comes nearest. In that state, with one unpaired electron and 65% of the atoms' spin on one Ga and one In, one In atom nearby moves 1.0 Å towards the site, and then has 3 F at 2.34 to 2.84 Å. Stiff modes rule the phonons' mean energy, so the Huang–Rhys factor is a lower bound. By these energies so much of what the capture frees goes to phonons that it would hardly give light, so its peak and width are only for information. The hole is taken from its band's edge, though by this method it first traps itself in this crystal, by 0.69 eV, which would lower the zero-phonon line by as much. In our tests in GaN, this method's emission peaks were 0.15 to 0.9 eV too low.", "F₂ is taken as no richer than at 1000 K and 1 bar, and all else is at 0 K. With the Fermi level less than 0.53 eV above the valence-band top its energy is below zero, so it would form until it had pushed the Fermi level back.", "Only the nearest neighbours are listed, so longer bonds may be left out. HSE06 often makes so wide a gap too narrow, by a few tenths of an eV or, in the widest, by over 2 eV, so levels may lie further from one edge or both than is given, and one just inside the true gap may be missed. The edges' error also passes into the formation energies of charged states, and of those with a shallow or localised carrier.", "The remaining notes are on the crystal's structure and ground state.", "The crystal's relaxation moved far from the starting structure."]}, "run_times": {"this_property": ["Our DFT code, r²SCAN single point (16 atoms, 50 k-points): 10 s on 4 vCPUs (AMD EPYC).", "Our DFT code, r²SCAN single point (16 atoms, 160 k-points): 9 s on 16 vCPUs (AMD EPYC).", "Our DFT code, r²SCAN single point with band energies (16 atoms, 50 k-points, bands at 102 k-points): 12 s on 16 vCPUs (AMD EPYC).", "Our DFT code, r²SCAN single point with band energies, 2 runs (16 atoms, 50 k-points): 13 s (bands at 17 k-points) and 16 s (bands at 31 k-points) on 4 vCPUs (AMD EPYC).", "Our DFT code, HSE06 single point with band energies (16 atoms, 50 k-points, bands at 4 k-points): 2.8 min on 16 vCPUs (AMD EPYC).", "Our DFT code, r²SCAN single point with band energies (16 atoms, 72 k-points, bands at 4 k-points): 13 s on 4 vCPUs (AMD EPYC).", "Our DFT code, r²SCAN DFPT Γ-point phonons, permittivity and Born charges with their ground state (16 atoms, 72 k-points, further k-points of its own for the field's response): 65 s on 16 vCPUs (AMD EPYC).", "pydefect, finite-size charge corrections, 7 runs: 3 to 5 s each on 4 vCPUs (Intel Xeon), summing to 30 s.", "Its runs, timed or not, include those on the perfect crystal, and any on an element, but not those behind its hull of competing phases."]}}